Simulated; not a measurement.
{"material": "amorphous SiO₂/largely crystalline HfO₂ with an oxide layer of 50% Ca and 50% Mg, at 10.9×10¹⁴ cations/cm²", "family": "thinner and thicker dipole layers between amorphous silica and largely crystalline hafnia", "design": {"dopant": "Ca", "codopant": "Mg", "share": 50, "cations": 12}, "added_cations_1e14_per_cm2": {"Ca": 5.44, "Mg": 5.44}, "method": "Learned potentials made this structure. NEP89 quenched the two films, and PET-MAD relaxed them, and then, with every mass set to 25 u, melted the middle of the stack at 5000 K, held it at 3200 K for 4.5 ps, cooled it to 1400 K in 9 ps and then to 100 K, and relaxed it. r²SCAN at 500 eV (PAW, Γ point, dipole correction) then relaxed it for up to 12 steps, towards 0.12 eV/Å. Atoms tagged 0 stayed where the potentials put them, and those tagged 2 moved as one body. The undoped stacks' and crystalline oxides' values were calculated beforehand in the DFT code, with the same PAW files. A threshold shift is the vacuum step of a blank, which is the same stack with a layer of HfO₂, less this stack's. The blank's layer has as many cations as this one. What HSE06 adds to the blank is taken from a blank with eight. No cell was tested for whether bonds still join the silica to the hafnia.", "check_against_measurements": "At this dose the method failed its check. With La, Al and Y, mean shifts from the blank were 0.37 V off, where predicting no shift gives 0.29, though the three came out in the measured order. From the stack with no layer, which wasn't the check's zero, they were 0.20 V off. The measured values were interpolated or scaled from other doses, and the other elements and quantities are unchecked at this one. No measured shift was compared for Ca. Measured with Mg alone, in other stacks: −0.2 V (Ritzenthaler et al., ICICDT 2015) and −0.5 V (Sato et al., VLSI Symposium 2008), both at unknown doses.", "limits": "There is no silicon channel, gate metal or fixed charge, and the layer was put at the interface by hand. The potentials have no explicit long-range electrostatics. PET-MAD's energies favour large dipoles more than r²SCAN's do, so it probably exaggerates differences between layers. The slab's free faces can set its gap. The melt's height is fixed by an assumed volume for each oxide, which the added thickness mostly repeats.", "note": "This is one small glass. Its step scatters from glass to glass by 0.6 to 1.2 V, depending on the layer, so only the mean of many is a prediction. A state's shares are as the DFT code divides it among the atoms, and another division would give other shares.", "zero_of_the_shifts": "The blank only adds HfO₂ to HfO₂, which should shift nothing, yet its vacuum step lies 0.41 ± 0.05 V from that of the stack with no layer, for an unknown cause. So the zero of these shifts is unsure by about that much, and those from the blank were mostly more negative than the measured ones.", "threshold_shift_of_all_cells_V": {"mean": -1.0, "standard_error": 0.08, "cells": 127, "mean_from_the_stack_with_no_layer": -0.579}, "r2SCAN": {"vacuum_step_hafnia_less_silica_eV": 0.162, "slab_gap_eV": 3.182, "highest_filled_state_shares": {"O": 0.93, "Si": 0.0, "Hf": 0.04, "Mg": 0.02, "Ca": 0.01}, "lowest_empty_state_shares": {"O": 0.65, "Si": 0.15, "Hf": 0.0, "Mg": 0.02, "Ca": 0.17}, "threshold_shift_V": -1.835, "largest_force_left_eV_per_angstrom": 0.085, "dopants": {"Ca": {"effective_coordination_number": 4.45, "oxygen_bond_angstrom": 2.343, "share_of_its_oxygens_on_Si": 0.62, "share_of_its_oxygens_on_Hf": 0.35}, "Mg": {"effective_coordination_number": 4.01, "oxygen_bond_angstrom": 2.046, "share_of_its_oxygens_on_Si": 0.45, "share_of_its_oxygens_on_Hf": 0.55}}, "Si_O_Si_bridges": 40, "oxygens_on_one_Si": 16, "O_O_bonds": 0}, "structure_from_the_learned_potentials": {"cell_angstrom": [10.5, 10.5, 29.0], "elements": "O O O O O Si Si O Si Si Si Si O O O O O O Si O O O Si O Si Si O Si Si O O O O O O Si O O O O Si O O O O Si Si Si O O O Si Si Si O O O O O O O Si O O O Si O O Si Si O O Hf O O O Hf Hf O O O O Hf O O Hf O O Hf O Hf O O O Hf O O O O O Hf Hf O O O O O O O Hf O O O O O O O Hf Hf Hf Hf O O O O O Hf O O Hf Hf O O Hf Hf O O Hf Hf O Hf Hf O O O O O Mg O O O Ca Mg Mg Mg Ca O Ca Ca Mg O Ca O Mg O Ca O O", "tags": "000111011101001011000011101100111010001100010100101011000010011110001111122112112121112111222211122221122222211211121122211122222212112112111221111111111111111111111111", "positions_angstrom": [[0.65, 7.372, 8.523], [7.923, 1.244, 8.751], [8.606, 9.774, 5.738], [8.714, 4.383, 14.612], [0.791, 1.581, 14.802], [7.887, 6.773, 9.919], [7.054, 9.508, 6.181], [6.734, 6.999, 11.039], [7.874, 2.825, 9.061], [4.413, 2.411, 13.457], [3.577, 5.791, 7.113], [0.714, 10.458, 14.447], [9.646, 9.429, 8.046], [1.666, 3.479, 5.186], [8.913, 8.011, 9.983], [0.365, 2.667, 7.284], [6.372, 3.135, 9.676], [8.876, 5.557, 10.403], [6.63, 6.561, 6.916], [2.725, 1.775, 6.808], [2.504, 6.864, 6.514], [7.392, 6.573, 8.361], [1.753, 2.908, 14.817], [2.546, 0.158, 11.336], [5.064, 2.357, 10.258], [6.426, 0.661, 8.489], [5.406, 0.744, 9.793], [8.67, 4.198, 11.33], [10.016, 9.482, 6.478], [9.395, 3.806, 5.414], [7.6, 1.105, 15.228], [8.954, 3.019, 10.23], [2.244, 9.895, 14.66], [0.58, 0.2, 6.295], [4.876, 2.314, 11.863], [1.262, 1.297, 7.298], [8.175, 3.65, 7.727], [7.003, 2.709, 5.487], [3.699, 2.975, 9.621], [10.1, 6.364, 13.254], [0.353, 3.848, 6.138], [1.536, 0.612, 8.726], [5.041, 6.431, 7.205], [5.557, 9.043, 12.235], [3.737, 4.37, 6.368], [6.401, 7.697, 12.55], [5.783, 1.675, 5.797], [3.136, 2.977, 5.802], [7.317, 4.205, 12.107], [4.432, 2.27, 5.07], [2.829, 2.781, 13.584], [7.929, 3.869, 6.14], [3.193, 4.598, 9.949], [1.53, 9.506, 11.807], [6.676, 9.743, 7.754], [6.801, 7.912, 6.011], [5.627, 1.62, 7.431], [6.175, 0.134, 5.355], [5.384, 3.545, 14.08], [0.434, 5.36, 6.754], [0.163, 8.031, 6.061], [10.244, 8.549, 9.24], [0.648, 8.962, 10.509], [4.316, 5.193, 10.892], [0.852, 4.268, 14.444], [0.928, 6.899, 6.967], [2.892, 5.455, 8.545], [7.207, 5.324, 6.03], [3.7, 10.468, 15.228], [9.973, 4.825, 13.705], [9.978, 4.007, 12.28], [1.737, 4.4, 10.596], [0.041, 2.66, 18.598], [1.58, 0.21, 21.918], [10.324, 8.315, 23.928], [6.811, 6.602, 20.271], [8.57, 5.304, 16.513], [3.327, 1.627, 22.401], [1.396, 1.222, 18.17], [10.319, 1.422, 20.279], [6.828, 0.257, 23.872], [10.242, 6.507, 15.886], [10.325, 6.875, 22.404], [10.145, 4.162, 19.929], [7.104, 3.83, 16.752], [8.557, 5.452, 19.917], [5.075, 7.99, 22.114], [4.842, 9.016, 18.216], [1.629, 10.364, 19.786], [6.981, 1.533, 20.225], [5.076, 9.463, 23.503], [8.587, 5.461, 21.918], [3.326, 0.258, 23.874], [8.573, 7.987, 22.116], [1.418, 5.479, 16.302], [3.3, 1.305, 20.008], [8.667, 1.596, 18.129], [6.822, 8.316, 23.93], [5.076, 2.741, 22.111], [6.828, 5.506, 23.873], [5.076, 4.213, 23.501], [1.469, 5.301, 19.836], [10.231, 4.091, 17.147], [10.329, 5.506, 23.878], [3.326, 5.508, 23.876], [3.327, 8.317, 23.928], [8.587, 0.21, 21.918], [1.578, 5.46, 21.919], [10.328, 0.255, 23.876], [10.33, 8.044, 18.537], [4.745, 3.622, 18.647], [8.576, 2.738, 22.116], [5.033, 6.347, 18.007], [10.254, 9.362, 20.049], [10.38, 6.716, 20.252], [1.576, 7.988, 22.117], [3.258, 9.252, 20.22], [5.03, 10.252, 19.698], [3.325, 6.878, 22.403], [6.824, 6.877, 22.404], [1.576, 9.463, 23.503], [2.382, 3.467, 16.205], [8.856, 9.352, 17.889], [2.904, 6.387, 15.357], [5.081, 0.214, 21.918], [10.328, 3.066, 23.925], [8.577, 9.462, 23.503], [6.824, 3.067, 23.927], [1.579, 2.738, 22.114], [1.579, 4.212, 23.503], [8.553, 0.089, 19.745], [3.328, 3.066, 23.927], [6.924, 9.465, 19.852], [5.188, 5.356, 19.654], [6.825, 1.628, 22.402], [7.072, 4.195, 19.552], [5.382, 6.658, 13.344], [8.58, 4.212, 23.502], [3.322, 2.166, 18.096], [5.245, 1.205, 18.207], [6.667, 2.573, 18.436], [10.328, 1.625, 22.401], [5.077, 5.463, 21.917], [1.972, 3.628, 18.917], [2.361, 8.168, 12.264], [7.683, 8.172, 13.398], [1.465, 6.366, 18.114], [8.854, 0.301, 16.475], [3.315, 6.257, 20.172], [1.565, 8.93, 18.262], [3.43, 0.98, 16.409], [4.174, 9.348, 10.678], [5.562, 4.931, 12.359], [3.323, 7.879, 18.669], [7.245, 2.97, 14.933], [6.495, 10.056, 14.16], [4.545, 0.913, 14.07], [6.779, 7.947, 18.083], [5.238, 5.806, 15.791], [9.204, 7.7, 14.567], [8.777, 6.482, 18.23], [1.519, 2.021, 10.421], [4.576, 9.123, 15.141], [3.473, 7.802, 14.032], [7.356, 6.747, 15.941], [0.767, 6.317, 11.296], [10.034, 9.697, 15.225], [0.459, 10.165, 12.846]]}, "structure_after_r2SCAN": {"cell_angstrom": [10.5, 10.5, 29.0], "elements": "O O O O O Si Si O Si Si Si Si O O O O O O Si O O O Si O Si Si O Si Si O O O O O O Si O O O O Si O O O O Si Si Si O O O Si Si Si O O O O O O O Si O O O Si O O Si Si O O Hf O O O Hf Hf O O O O Hf O O Hf O O Hf O Hf O O O Hf O O O O O Hf Hf O O O O O O O Hf O O O O O O O Hf Hf Hf Hf O O O O O Hf O O Hf Hf O O Hf Hf O O Hf Hf O Hf Hf O O O O O Mg O O O Ca Mg Mg Mg Ca O Ca Ca Mg O Ca O Mg O Ca O O", "tags": "000111011101001011000011101100111010001100010100101011000010011110001111122112112121112111222211122221122222211211121122211122222212112112111221111111111111111111111111", "positions_angstrom": [[0.65, 7.372, 8.523], [7.923, 1.244, 8.751], [8.606, 9.774, 5.738], [8.872, 4.585, 14.473], [0.888, 1.759, 14.673], [7.926, 6.776, 9.897], [7.054, 9.508, 6.181], [6.761, 7.016, 10.99], [7.906, 2.825, 9.064], [4.523, 2.524, 13.382], [3.577, 5.791, 7.113], [0.851, 10.626, 14.349], [9.646, 9.429, 8.046], [1.666, 3.479, 5.186], [8.941, 8.019, 9.975], [0.365, 2.667, 7.284], [6.409, 3.167, 9.638], [8.891, 5.535, 10.308], [6.63, 6.561, 6.916], [2.725, 1.775, 6.808], [2.504, 6.864, 6.514], [7.392, 6.573, 8.361], [1.877, 3.067, 14.667], [2.644, 0.204, 11.219], [5.107, 2.385, 10.218], [6.426, 0.661, 8.489], [5.424, 0.766, 9.782], [8.749, 4.214, 11.292], [10.016, 9.482, 6.478], [9.395, 3.806, 5.414], [7.736, 1.34, 15.051], [9.011, 3.007, 10.207], [2.379, 10.078, 14.556], [0.58, 0.2, 6.295], [4.972, 2.39, 11.803], [1.262, 1.297, 7.298], [8.175, 3.65, 7.727], [7.003, 2.709, 5.487], [3.749, 2.992, 9.562], [10.206, 6.494, 13.01], [0.353, 3.848, 6.138], [1.536, 0.612, 8.726], [5.041, 6.431, 7.205], [5.594, 9.118, 12.16], [3.737, 4.37, 6.368], [6.495, 7.812, 12.467], [5.783, 1.675, 5.797], [3.136, 2.977, 5.802], [7.4, 4.203, 12.084], [4.432, 2.27, 5.07], [2.93, 2.862, 13.434], [7.929, 3.869, 6.14], [3.243, 4.586, 9.932], [1.63, 9.576, 11.736], [6.676, 9.743, 7.754], [6.801, 7.912, 6.011], [5.627, 1.62, 7.431], [6.175, 0.134, 5.355], [5.454, 3.695, 13.976], [0.434, 5.36, 6.754], [0.163, 8.031, 6.061], [10.264, 8.57, 9.246], [0.694, 8.988, 10.486], [4.358, 5.232, 10.848], [1.029, 4.439, 14.264], [0.928, 6.899, 6.967], [2.892, 5.455, 8.545], [7.207, 5.324, 6.03], [3.845, 10.612, 15.147], [10.131, 4.987, 13.571], [10.083, 4.071, 12.198], [1.796, 4.377, 10.576], [0.271, 3.01, 18.434], [1.826, 0.629, 21.714], [10.571, 8.734, 23.724], [7.064, 6.992, 20.057], [8.771, 5.577, 16.345], [3.574, 2.046, 22.198], [1.628, 1.576, 18.02], [10.534, 1.813, 20.091], [7.075, 0.676, 23.669], [10.453, 6.64, 15.572], [10.572, 7.294, 22.201], [10.394, 4.556, 19.713], [7.23, 4.167, 16.498], [8.809, 5.849, 19.722], [5.322, 8.409, 21.911], [5.137, 9.419, 18.046], [1.89, 10.726, 19.615], [7.193, 1.926, 20.012], [5.323, 9.882, 23.299], [8.834, 5.88, 21.715], [3.573, 0.676, 23.67], [8.82, 8.406, 21.913], [1.598, 5.667, 16.164], [3.543, 1.714, 19.81], [8.891, 1.964, 17.924], [7.069, 8.735, 23.727], [5.323, 3.16, 21.907], [7.074, 5.925, 23.67], [5.323, 4.631, 23.298], [1.707, 5.691, 19.63], [10.407, 4.356, 16.933], [10.576, 5.925, 23.674], [3.573, 5.927, 23.672], [3.574, 8.736, 23.725], [8.834, 0.629, 21.715], [1.825, 5.879, 21.715], [10.575, 0.674, 23.672], [10.583, 8.421, 18.367], [4.976, 4.006, 18.436], [8.824, 3.157, 21.912], [5.326, 6.728, 17.818], [10.515, 9.749, 19.87], [10.619, 7.111, 20.06], [1.822, 8.407, 21.914], [3.537, 9.656, 20.036], [5.302, 10.672, 19.518], [3.572, 7.296, 22.2], [7.071, 7.296, 22.201], [1.824, 9.881, 23.3], [2.545, 3.63, 16.03], [9.088, 9.719, 17.745], [3.118, 6.51, 15.223], [5.328, 0.633, 21.714], [10.575, 3.484, 23.722], [8.824, 9.88, 23.3], [7.072, 3.486, 23.723], [1.826, 3.157, 21.91], [1.826, 4.63, 23.299], [8.802, 0.468, 19.563], [3.576, 3.485, 23.724], [7.178, 9.856, 19.702], [5.448, 5.735, 19.454], [7.072, 2.047, 22.199], [7.347, 4.6, 19.269], [5.53, 6.763, 13.296], [8.827, 4.631, 23.299], [3.545, 2.52, 17.888], [5.474, 1.589, 17.978], [6.894, 2.942, 18.22], [10.575, 2.044, 22.198], [5.324, 5.882, 21.713], [2.2, 4.042, 18.645], [2.48, 8.245, 12.163], [7.815, 8.359, 13.185], [1.562, 6.701, 17.89], [9.034, 0.625, 16.298], [3.559, 6.648, 19.924], [1.835, 9.266, 18.1], [3.596, 1.163, 16.293], [4.226, 9.334, 10.594], [5.662, 5.035, 12.29], [3.627, 8.288, 18.494], [7.389, 3.204, 14.711], [6.647, 10.218, 14.06], [4.691, 1.031, 13.978], [7.05, 8.335, 17.934], [5.485, 6.01, 15.692], [9.272, 7.839, 14.406], [9.05, 6.835, 18.001], [1.521, 2.045, 10.439], [4.713, 9.259, 15.043], [3.676, 7.911, 13.92], [7.657, 7.066, 15.681], [0.946, 6.388, 11.188], [10.162, 9.886, 15.119], [0.585, 10.304, 12.748]]}, "run_times": ["melt and quench of 2 cells with the learned potential PET-MAD, 64 runs (168 atoms): 3,122 to 6,261 s each on 4 vCPUs (AMD EPYC, Intel Xeon).", "r²SCAN relaxation, 127 runs (168 atoms): 114 to 1,164 s each on 16 vCPUs (AMD EPYC, Intel Xeon).", "HSE06 single point, 4 runs (168 atoms): 612 to 856 s each on 16 vCPUs (AMD EPYC, Intel Xeon)."]}